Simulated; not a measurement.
{"formula": "CuMg6MnO8", "space_group": "P4/mmm", "property": "band gap", "method": {"name": "HSE06, without phonons or spin–orbit coupling", "program": "dft", "known_error": "In our tests HSE06 left no gap in two magnets that are measured to have one of about 1 eV or more."}, "notes": ["The calculation keeps the crystal's symmetry, so it could miss a gap that needs orbitals or charges to order, or atoms to pair.", "The remaining notes are on the crystal's structure and ground state.", "r²SCAN binds monovalent Cu in oxides too weakly against divalent Cu and the metal, by about 0.1 eV for each Cu atom in our test against measurement. So it makes Cu₂O unstable against CuO and Cu, though the real one is stable.", "r²SCAN+U can choose the wrong magnetic order, or give one to a crystal that really has none."], "caution": "The crystal's structure or ground state is in some doubt; see the notes after the results.", "structure": {"cell": {"a": 4.215, "c": 8.56}, "sites": [["Cu", "1a", 0, 0, 0], ["Mg", "1b", 0, 0, 0.5], ["Mg", "1d", 0.5, 0.5, 0.5], ["Mg", "4i", 0, 0.5, 0.2525], ["Mn", "1c", 0.5, 0.5, 0], ["O", "2e", 0, 0.5, 0.5], ["O", "2f", 0, 0.5, 0], ["O", "2g", 0, 0, 0.2562], ["O", "2h", 0.5, 0.5, 0.2553]], "relaxed_in": "r²SCAN+U (U = 1.7 eV on Mn)", "starting_structure": "a calculated one from the Materials Project"}, "values": {"band_gap_eV": 0.0, "sizes_of_the_largest_moments_within_atomic_spheres_μB": {"Mn": 4.08, "Cu": 0.64, "O": 0.14}}, "ground_state": {"method": "r²SCAN+U", "program": "dft", "energy_above_hull_meV_per_atom": 66, "band_gap_eV": 0.0, "magnetic_order": "ferromagnetic", "kind_of_order_is_decided_in_this_method": false}, "notes_on_the_results": {"notes": ["Neither spin has a gap at the Fermi level in HSE06.", "The remaining notes are on the crystal's structure and ground state.", "Another structure of this formula, one from the Materials Project in space group P4/mmm too but with its atoms arranged differently, lies 10 meV per atom below the crystal.", "The magnetic order is undecided, since the lowest states are too close to rank with confidence.", "The ground state's Fermi level lies about 1.2 eV below a gap of about 1.3 eV, with 1 hole between them for every 16 atoms.", "The crystal comes out as a metal with its U, which suits insulators: a U favours moments, and an order of charges or orbitals that would open a gap can be missed."]}, "run_times": {"this_property": ["HSE06 single point with band energies, 2 runs (16 atoms, 128 k-points, bands at 1 k-point, spin-polarised): 5.0 to 5.8 min each on 16 vCPUs (AMD EPYC).", "PBEsol+U single point, 2 runs (16 atoms, 16 k-points, spin-polarised): 10 s each on 4 vCPUs (AMD EPYC).", "PBEsol+U search for the lowest filling of the orbitals (16 atoms, 16 k-points, spin-polarised, light settings): 32 s on 4 vCPUs (AMD EPYC).", "Together these used 3.0 vCPU-hours."]}}